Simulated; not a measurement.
{"formula": "GdAl2", "space_group": "Fd-3m", "property": "cell", "units": {"volume": "Å³ per atom", "a": "Å"}, "notes": ["A calculated cell leaves out zero-point and thermal expansion, unless its method names them.", "The starting structure is a calculated one from the Materials Project, with 6 atoms in the primitive cell.", "Each ground state has the lowest of a few collinear magnetic orders, which needn't be the real crystal's.", "A method without structure_from relaxed the crystal itself. Its time sums all of its runs on this crystal, with any search of magnetic orders. A method with structure_from starts from that ground state, whose runs its time leaves out, and so does one with relaxed_again_from, which then relaxes the crystal by its own method. Runs on elements and free atoms, which many crystals share, are mostly left out too. Machines differ, so like runs' times can differ severalfold. K-points are counted before symmetry."], "calculated": {"the local density approximation": [{"method": "LDA", "program": "our DFT code", "values": {"volume": 19.42, "a": 7.754}, "magnetic_order": "ferromagnetic", "vCPU_hours": 0.44, "longest_run": "Our DFT code, LDA relaxation (24 atoms, 256 k-points, spin-polarised, 4 steps): 30 s on 16 vCPUs (AMD EPYC)"}], "GGAs": [{"method": "AM05", "program": "VASP 6.6.1", "values": {"volume": 20.03, "a": 7.834}, "magnetic_order": "ferromagnetic"}, {"method": "BLYP", "program": "our DFT code", "values": {"volume": 21.46, "a": 8.016}, "magnetic_order": "ferromagnetic", "vCPU_hours": 0.48, "longest_run": "Our DFT code, BLYP single point (24 atoms, 216 k-points, spin-polarised): 37 s on 16 vCPUs (AMD EPYC)"}, {"method": "PBE", "program": "our DFT code", "values": {"volume": 20.65, "a": 7.914}, "magnetic_order": "ferromagnetic", "vCPU_hours": 0.56, "longest_run": "Our DFT code, PBE relaxation (24 atoms, 256 k-points, spin-polarised, 4 steps): 38 s on 16 vCPUs (AMD EPYC)"}, {"method": "PBEsol", "program": "our DFT code", "values": {"volume": 20.01, "a": 7.831}, "magnetic_order": "ferromagnetic", "vCPU_hours": 0.26, "longest_run": "Our DFT code, PBEsol single point (12 atoms, 216 k-points, spin-polarised, light settings): 20 s on 4 vCPUs (AMD EPYC)"}, {"method": "revPBE", "program": "our DFT code", "values": {"volume": 21.05, "a": 7.965}, "magnetic_order": "ferromagnetic", "vCPU_hours": 0.58, "longest_run": "Our DFT code, revPBE relaxation (12 atoms, 512 k-points, spin-polarised, 4 steps): 28 s on 16 vCPUs (Intel Xeon)"}, {"method": "RPBE", "program": "our DFT code", "values": {"volume": 21.19, "a": 7.982}, "magnetic_order": "ferromagnetic", "vCPU_hours": 0.59, "longest_run": "Our DFT code, RPBE single point (24 atoms, 256 k-points, spin-polarised): 38 s on 16 vCPUs (Intel Xeon)"}, {"method": "PBEsol, at 300 K with vibrations, on the crystal relaxed again in that", "program": "Our DFT code; the learned potential PET-OMat", "relaxed_again_from": "r²SCAN", "calculation": "quasi-harmonic phonons", "magnetic_order_of_its_ground_state": "ferromagnetic", "notes": ["Learned potentials only chose its wavevectors and screened its stability."], "values": {"volume": 20.27}, "details": {"volume": "and 20.01 without them"}, "vCPU_hours": 0.74, "longest_run": "Our DFT code, PBEsol single point (12 atoms, 108 k-points, spin-polarised): 31 s on 16 vCPUs (Intel Xeon)"}], "GGAs with dispersion forces": [{"method": "BEEF-vdW", "program": "VASP 6.6.1", "values": {"volume": 20.68, "a": 7.917}, "magnetic_order": "ferromagnetic"}, {"method": "optB86b-vdW", "program": "VASP 6.6.1", "values": {"volume": 20.35, "a": 7.876}, "magnetic_order": "ferromagnetic"}, {"method": "optB88-vdW", "program": "VASP 6.6.1", "values": {"volume": 20.6, "a": 7.907}, "magnetic_order": "ferromagnetic"}, {"method": "PBE+D3", "program": "our DFT code", "values": {"volume": 19.79, "a": 7.803}, "magnetic_order": "ferromagnetic", "vCPU_hours": 0.63, "longest_run": "Our DFT code, PBE+D3 single point (24 atoms, 256 k-points, spin-polarised): 41 s on 16 vCPUs (Intel Xeon)"}, {"method": "rev-vdW-DF2", "program": "VASP 6.6.1", "values": {"volume": 20.36, "a": 7.877}, "magnetic_order": "ferromagnetic"}, {"method": "revPBE+D3", "program": "our DFT code", "values": {"volume": 19.46, "a": 7.759}, "magnetic_order": "ferromagnetic", "vCPU_hours": 0.47, "longest_run": "Our DFT code, revPBE+D3 relaxation (24 atoms, 96 k-points, spin-polarised, 4 steps): 21 s on 16 vCPUs (Intel Xeon)"}, {"method": "rVV10", "program": "VASP 6.6.1", "values": {"volume": 20.55, "a": 7.901}, "magnetic_order": "ferromagnetic"}, {"method": "vdW-DF-cx", "program": "VASP 6.6.1", "values": {"volume": 20.22, "a": 7.858}, "magnetic_order": "ferromagnetic"}, {"method": "vdW-DF2", "program": "VASP 6.6.1", "values": {"volume": 21.43, "a": 8.013}, "magnetic_order": "ferromagnetic"}, {"method": "vdW-DF3-opt2", "program": "VASP 6.6.1", "values": {"volume": 20.3, "a": 7.869}, "magnetic_order": "ferromagnetic"}], "meta-GGAs": [{"method": "LAK", "program": "VASP 6.6.1", "values": {"volume": 20.81, "a": 7.934}, "magnetic_order": "ferromagnetic"}, {"method": "r²SCAN", "program": "our DFT code", "values": {"volume": 20.46, "a": 7.889}, "magnetic_order": "ferromagnetic", "vCPU_hours": 0.58, "longest_run": "Our DFT code, r²SCAN single point (24 atoms, 256 k-points, spin-polarised): 34 s on 16 vCPUs (AMD EPYC)"}, {"method": "r²SCAN", "program": "VASP 6.6.1", "values": {"volume": 20.41, "a": 7.883}, "magnetic_order": "ferromagnetic"}, {"method": "r²SCAN+D3", "program": "our DFT code", "values": {"volume": 20.08, "a": 7.84}, "magnetic_order": "ferromagnetic", "vCPU_hours": 0.55, "longest_run": "Our DFT code, r²SCAN+D3 single point (24 atoms, 256 k-points, spin-polarised): 35 s on 16 vCPUs (AMD EPYC)"}, {"method": "r²SCAN+D4", "program": "our DFT code", "values": {"volume": 20.25, "a": 7.862}, "magnetic_order": "ferromagnetic", "vCPU_hours": 0.66, "longest_run": "Our DFT code, r²SCAN+D4 relaxation (24 atoms, 90 k-points, spin-polarised, 4 steps): 51 s on 16 vCPUs (AMD EPYC)"}, {"method": "r²SCAN+rVV10", "program": "our DFT code", "values": {"volume": 20.3, "a": 7.868}, "magnetic_order": "ferromagnetic", "vCPU_hours": 0.6, "longest_run": "Our DFT code, r²SCAN+rVV10 single point (24 atoms, 256 k-points, spin-polarised): 28 s on 16 vCPUs (AMD EPYC)"}, {"method": "r²SCAN, at 300 K with vibrations", "program": "Our DFT code; the learned potential PET-OMat", "structure_from": "r²SCAN", "calculation": "quasi-harmonic phonons", "magnetic_order_of_its_ground_state": "ferromagnetic", "notes": ["Learned potentials only chose its wavevectors and screened its stability."], "values": {"volume": 20.71}, "details": {"volume": "and 20.46 without them"}, "vCPU_hours": 1.3, "longest_run": "Our DFT code, r²SCAN single point (12 atoms, 108 k-points, spin-polarised): 55 s on 16 vCPUs (Intel Xeon)"}], "hybrid functionals": [{"method": "B3LYP", "program": "our DFT code", "values": {"volume": 21.09, "a": 7.97}, "magnetic_order": "ferromagnetic, undecided", "vCPU_hours": 5.0, "longest_run": "Our DFT code, B3LYP relaxation (12 atoms, 64 k-points, spin-polarised, 5 steps): 6.9 min on 16 vCPUs (AMD EPYC)"}, {"method": "HSE06", "program": "our DFT code", "values": {"volume": 20.59, "a": 7.906}, "magnetic_order": "ferromagnetic, undecided", "vCPU_hours": 4.0, "longest_run": "Our DFT code, HSE06 relaxation (12 atoms, 64 k-points, spin-polarised, 4 steps): 5.7 min on 16 vCPUs (Intel Xeon)"}, {"method": "HSE06+D3", "program": "our DFT code", "values": {"volume": 19.45, "a": 7.758}, "magnetic_order": "ferromagnetic, undecided", "vCPU_hours": 3.4, "longest_run": "Our DFT code, HSE06+D3 relaxation (12 atoms, 64 k-points, spin-polarised, 5 steps): 5.0 min on 16 vCPUs (AMD EPYC)"}, {"method": "HSEsol", "program": "our DFT code", "values": {"volume": 20.15, "a": 7.849}, "magnetic_order": "ferromagnetic, undecided", "vCPU_hours": 4.0, "longest_run": "Our DFT code, HSEsol relaxation (12 atoms, 64 k-points, spin-polarised, 4 steps): 5.6 min on 16 vCPUs (AMD EPYC)"}, {"method": "PBE0", "program": "our DFT code", "values": {"volume": 20.53, "a": 7.898}, "magnetic_order": "ferromagnetic, undecided", "vCPU_hours": 4.5, "longest_run": "Our DFT code, PBE0 relaxation (12 atoms, 64 k-points, spin-polarised, 4 steps): 6.1 min on 16 vCPUs (AMD EPYC)"}, {"method": "r²SCAN0", "program": "our DFT code", "values": {"volume": 20.58, "a": 7.905}, "magnetic_order": "antiferromagnetic, undecided", "vCPU_hours": 3.6, "longest_run": "Our DFT code, r²SCAN0 relaxation (12 atoms, 64 k-points, spin-polarised, 4 steps): 4.7 min on 16 vCPUs (AMD EPYC)"}, {"method": "r²SCANh", "program": "our DFT code", "values": {"volume": 20.46, "a": 7.889}, "magnetic_order": "ferromagnetic, undecided", "vCPU_hours": 4.1, "longest_run": "Our DFT code, r²SCANh relaxation (12 atoms, 64 k-points, spin-polarised, 4 steps): 6.6 min on 16 vCPUs (Intel Xeon)"}]}, "without_a_value": [{"methods": ["SCAN in VASP"], "why": "Our set-up doesn't run it."}, {"methods": ["revTPSS in VASP"], "why": "Our set-up doesn't run it."}, {"methods": ["MS2 in VASP"], "why": "Our set-up doesn't run it."}, {"methods": ["OFR2 in VASP"], "why": "Our set-up doesn't run it."}, {"methods": ["AFQMC on the volume, on r²SCAN in our DFT code"], "why": "Our set-up doesn't run it: AFQMC isn't set up for Gd, for want of an atomic dataset with which its Hartree–Fock and RPA parts are known to be sound."}]}